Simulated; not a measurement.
{"formula": "NaTlCaBr6", "space_group": "P-31c", "property": "relaxed structure and formation energy", "method": {"name": "r²SCAN+rVV10", "program": "our DFT code"}, "notes": ["A learned potential took the relaxation's first steps, and DFT finished it. No distortion of lower symmetry was looked for, except any that an order of spins or orbitals brings, so the crystal may be unstable against one.", "The values with spin–orbit coupling rest on a further run, with no atom moved. All the others leave it out. In our tests on six compounds, our DFT code and VASP differed by 0.01 eV per atom on average in the coupling's effect on the formation energy.", "The hull is built from a list of measured and predicted phases of these elements, in the same method. Most of those were relaxed by a learned potential and then loosely by DFT, which in a few left the potential's cell as it was.", "Without spin–orbit coupling, which lowers free atoms of Tl, Pb, Bi and Po, the cohesive energy is too high.", "The formation energy is relative to bcc Na, hcp Tl, fcc Ca and solid Br₂.", "Our list of phases has no other structure of this formula, so none was compared.", "The gap of a halide in r²SCAN+rVV10 is typically 25 to 35% too narrow, by our tests."], "structure": {"cell": {"a": 7.125, "c": 12.862}, "sites": [["Na", "2b", 0, 0, 0], ["Tl", "2c", "1/3", "2/3", 0.25], ["Ca", "2d", "2/3", "1/3", 0.25], ["Br", "12i", 0.0122, 0.3551, 0.1252]], "relaxed_in": "r²SCAN+rVV10", "before_relaxation": {"source": "a calculated one from the Alexandria database", "space_group": "P-31c", "cell": {"a": 7.282, "c": 13.31}, "sites": [["Na", "2b", 0, 0, 0], ["Tl", "2c", "1/3", "2/3", 0.25], ["Ca", "2d", "2/3", "1/3", 0.25], ["Br", "12i", 0.0111, 0.3584, 0.1282]]}}, "values": {"formation_energy_eV_per_atom": -1.407, "energy_above_hull_meV_per_atom": 16, "cohesive_energy_eV_per_atom": 3.03, "band_gap_eV": 1.9, "gap_is_direct": true, "least_direct_gap_eV": 1.9, "density_g_per_cm3": 4.39, "volume_Å3_per_atom": 31.42, "magnetic_order": "none", "formation_energy_with_spin_orbit_eV_per_atom": -1.396, "band_gap_with_spin_orbit_eV": 1.84, "least_direct_gap_with_spin_orbit_eV": 1.84, "dimensions_of_bonding": 3, "is_polar": false, "nearest_neighbours_Å": {"Tl–Br": 2.77, "Ca–Br": 2.88, "Na–Br": 2.96}, "neighbours": {"Na": "6 Br at 2.96 Å [NaBr₆ octahedron, angles 87 to 93°]", "Tl": "6 Br at 2.77 Å [TlBr₆ octahedron]", "Ca": "6 Br at 2.88 Å [CaBr₆ octahedron, angles 84 to 92°]", "Br": "1 Tl at 2.77 Å, 1 Ca at 2.88 Å and 1 Na at 2.96 Å"}, "lowest_mixture_of_other_formulas": [{"formula": "TlBr3", "space_group": "C2/m", "share_of_atoms": 0.444, "formation_energy_eV_per_atom": -0.577, "structure_is_by_analogy": true}, {"formula": "CaBr2", "space_group": "R-3m", "share_of_atoms": 0.333, "formation_energy_eV_per_atom": -2.298, "structure_is_from": "Alexandria"}, {"formula": "NaBr", "space_group": "Fm-3m", "share_of_atoms": 0.222, "formation_energy_eV_per_atom": -1.8, "structure_is_from": "the Materials Project"}], "energy_above_that_mixture_meV_per_atom": 16}, "notes_on_the_results": {"notes": ["Through its 6 Br, Na shares corners with 6 Tl and 6 Ca. Through its 6 Br, Tl shares edges with 3 Ca, and corners with 6 Na. Through its 6 Br, Ca shares edges with 3 Tl, and corners with 6 Na.", "The CaBr₂ in the mixture lies 7 meV per atom below a measured form, which is in space group Pnnm (COD 4031227).", "No moments survive from a start with parallel spins.", "The band gap is direct, at Γ."], "on_the_method": {"known_error": "On compounds with a large volume per atom in our tests, it missed measured formation enthalpies by 0.06 eV per atom and volumes by 1.7% on average. Its competing phases and elements may have used any of our builds. Put on one zero, their energies agreed within 0.13 meV per atom in nine of ten, but about one magnetic run in fifty ended in another state."}}, "run_times": {"relaxation_and_ground_state": ["The learned potential PET-MAD, first guess at the structure, which DFT may not use (18 atoms): 7 s on 4 vCPUs (AMD EPYC).", "Our DFT code, r²SCAN+rVV10 single point, 2 runs (18 atoms): 9 s (75 k-points) and 15 s (32 k-points, spin-polarised) on 16 vCPUs (Intel Xeon).", "Our DFT code, r²SCAN+rVV10 single point (18 atoms, 12 k-points): 13 s on 4 vCPUs (Intel Xeon).", "Our DFT code, r²SCAN+rVV10 relaxation (18 atoms, 32 k-points, 5 steps): 15 s on 16 vCPUs (Intel Xeon).", "Our DFT code, r²SCAN+rVV10 single point with band energies (18 atoms, 32 k-points, bands at 24 k-points): 11 s on 16 vCPUs (Intel Xeon).", "Our DFT code, r²SCAN+rVV10 single point with band energies (18 atoms, 32 k-points, bands at 4 k-points): 14 s on 4 vCPUs (Intel Xeon).", "Our DFT code, r²SCAN+rVV10+SOC single point with band energies (18 atoms, 12 k-points, bands at 8 k-points): 19 s on 16 vCPUs (Intel Xeon).", "Together these used 21 vCPU-minutes."]}}